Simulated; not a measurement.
{"formula": "La2Rh7", "space_group": "R-3m", "property": "pair of antisites", "of": {"defect": "La and Rh on each other's sites", "charge": 0}, "method": {"name": "r²SCAN supercell, relaxed in a fixed cell", "program": "dft", "known_error": "It wasn't checked against measurement; in our tests larger cells changed it by up to 0.52 eV, and may change it by more where the two atoms aren't neighbours or leave their sites."}, "notes": ["Two nearby atoms of unlike elements, from among La and Rh, were exchanged in a supercell of 72 atoms that repeats every 10.6 Å, and all atoms were relaxed in the fixed cell.", "An element's sites are numbered in the order in which the structure lists them."], "values": {"energy_to_exchange_two_nearby_atoms_eV": 2.19}, "structure": {"cell": {"a": 5.301, "c": 39.525}, "sites": [["La", "6c", 0, 0, 0.3534], ["La", "6c", 0, 0, 0.4497], ["Rh", "3a", 0, 0, 0], ["Rh", "6c", 0, 0, 0.1116], ["Rh", "6c", 0, 0, 0.2219], ["Rh", "9d", 0.5, 0, 0.5], ["Rh", "18h", 0.1668, 0.8332, 0.7243]], "relaxed_in": "r²SCAN", "starting_structure": "a calculated one from the Materials Project"}, "ground_state": {"method": "r²SCAN", "program": "dft", "energy_above_hull_meV_per_atom": 10, "magnetic_order": "none"}, "notes_on_the_results": {"notes": ["The cheapest pair that stays exchanged is La1–Rh2 (4.74 Å), whose exchange takes 2.19 eV.", "The mean distance to the atoms that were nearest to each site goes from 3.08 to 2.91 Å with Rh on La1's site (9 Rh, which end at 2.67 to 3.61 Å) and from 2.64 to 2.82 Å with La on Rh2's site (6 Rh, which end at 2.71 to 2.89 Å). Those atoms are each site's nearest before the swap, and needn't be so afterwards. The distances that shorten by 0.4 Å or more, to under 3.6 Å, are 2 La–Rh from 3.43 to 2.98 Å and 1 La–Rh from 3.81 to 3.10 Å. One Rh atom moves by 0.7 Å.", "The swap is set against the supercell relaxed without it, which lies 0.17 eV under the undistorted crystal. A learned potential (PET-OMat) gave DFT its first guesses. It finds the crystal itself ready to distort, as DFT does, so it didn't look for other minima, and one may be lower. Also relaxed: La2–Rh2 (3.07 Å), 0.09 eV higher; La1–Rh5 (3.04 Å), 0.38 eV higher; La1–Rh3 (4.73 Å), 0.71 eV higher; La2–Rh2 (5.17 Å), 0.85 eV higher; La1–Rh3 (5.20 Å), 0.87 eV higher; La1–Rh4 (6.37 Å), 1.35 eV higher; La2–Rh3 (5.17 Å), 1.41 eV higher; La2–Rh4 (5.00 Å), 2.00 eV higher. Part of that comparison is only on the relaxation's coarser k-points. La2–Rh3 (3.07 Å), La2–Rh4 (3.31 Å) and La2–Rh5 (3.52 Å) don't count, since on relaxing one of the two atoms goes back to its own site. Further pairs were relaxed only with that potential, which puts La1–Rh5 (3.43 Å), La1–Rh1 (3.16 Å), La2–Rh5 (5.14 Å) and La2–Rh1 (5.52 Å) higher, though it can misrank them."]}, "run_times": {"this_property": ["The learned potential PET-OMat, relaxations of a supercell with an antisite pair, 2 runs (72 atoms): 56 s (4 defect positions) and 89 s (12 defect positions) on 16 vCPUs.", "r²SCAN relaxation in a fixed cell, 14 runs (72 atoms, 16 k-points): from 83 s (5 steps) to 7.2 min (14 steps) on 16 vCPUs (Intel Xeon), summing to 51 min.", "r²SCAN single point, 29 runs: from 41 s (18 atoms, 784 k-points) to 11 min (72 atoms, 16 k-points, spin-polarised) on 16 vCPUs (Intel Xeon), summing to 2.5 h.", "r²SCAN single point (18 atoms, 64 k-points): 20 s on 4 vCPUs (Intel Xeon).", "r²SCAN single point (72 atoms, 196 k-points): 11 min on 32 vCPUs (Intel Xeon).", "Together these used 60 vCPU-hours.", "Its runs, timed or not, include those on the perfect crystal."]}}